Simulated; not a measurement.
{"material": "amorphous Ga₀.₈Hf₀.₂O₁.₆ on GaN", "family": "amorphous insulators on GaN and silicon carbide", "design": {"channel": "GaN", "host": "Ga", "guest": "Hf", "share": 0.2, "nitrogen": 0}, "what": "one periodic stack of amorphous Ga₀.₈Hf₀.₂O₁.₆ and GaN(0001), with two interfaces", "formula": "Ga156Hf9H18N120O81", "method": "Quenched from the melt with the learned potential PET-MAD, and partly relaxed in r²SCAN with the channel's inner planes held. The barriers use this stack's line-up, HSE06 edges for the channel, and dielectric-dependent PBE0 edges for the vibrating glass. The channel is two mirrored halves, whose backs are capped with hydrogen and face each other across a gap.", "check_against_measurements": {"summary": "Barriers for holes were compared with 18 photoemission values from three groups, mostly of simple oxides on GaN. A change of insulator within one group's values was 0.63 eV off, against 1.03 eV for predicting no change, but among the metal oxides alone it was hardly better than predicting no change. Barriers for electrons failed the same check (1.6 eV off, no better than no change), and oxynitrides, the interface's own dipole and the other properties are unchecked.", "properties": {"barrier for holes": {"bar": "missed, with an error in a change of 0.63 eV, where 0.5 was allowed and predicting no change gives 1.03", "least_change_taken_as_resolved": "0.65 eV"}}, "failed": {"barrier for electrons": "an error in a change of 1.63 eV, against a bar of 0.50 and 1.60 for predicting no change"}}, "known_limit": "Against 12 measured cases on GaN and SiC, ten of this method's conduction edges were within about 0.8 eV, as often high as low. MgO's was about 3 eV too low, and that of an oxide of Al and Ti 1.5 eV too high. So a change in the barrier for electrons between insulators was no better than predicting none.", "caveats": ["By our own rule, a cell is partly crystallised if its cations' strongest Bragg peak is over half a perfect crystal's. Glassy ones have 0.15 to 0.4 of it, and some lie between.", "The hybrid's gaps of these glasses can miss those of real films by about 2 eV either way. Silica's is 9.9 eV against a measured 8.9 (Afanas'ev and Stesmans, 2000), and MgO's barriers on GaN are 2.3 eV for holes and 0.1 for electrons, against a measured 1.2 and 2.8 (Supardan and colleagues, 2019)."], "against_photoemission": "This very pair wasn't compared. In the check's Ga₂O₃ on GaN, the insulator's conduction edge over the channel's valence edge is 0.38 eV below one group's measured value, and the barrier for holes is within 0.1 eV of one group's measured value. This design may miss by another amount.", "quench_ps": 13.8, "partly_crystallised": false, "strongest_bragg_peak_of_the_cations": 0.201, "barriers_ev": {"electrons": 0.567, "holes": 1.356}, "r2scan_gap_at_one_k_point_ev": 2.384, "largest_force_left_ev_angstrom": 0.096, "structure_from_learned_potential": {"lattice_angstrom": [[9.567, 5.524, 0.0], [-9.567, 5.524, 0.0], [0.0, 0.0, 45.636]], "sites_fractional": [["Ga", 0.0008, 0.5018, 0.6141], ["Ga", 0.169, 0.8361, 0.6136], ["Ga", 0.0008, 0.9991, 0.6138], ["Ga", 0.165, 0.3317, 0.6143], ["Ga", 0.3323, 0.6669, 0.6151], ["Ga", 0.3335, 0.1676, 0.6135], ["Ga", 0.4989, 0.5039, 0.6175], ["Ga", 0.6646, 0.8338, 0.6171], ["Ga", 0.5014, 0.0022, 0.6137], ["Ga", 0.6699, 0.337, 0.6147], ["Ga", 0.8356, 0.6663, 0.6163], ["Ga", 0.8352, 0.1682, 0.6125], ["N", 0.1671, 0.6679, 0.6005], ["N", 0.3366, 0.0036, 0.5995], ["N", 0.1667, 0.1666, 0.5998], ["N", 0.3321, 0.5002, 0.6013], ["N", 0.4994, 0.8331, 0.601], ["N", 0.5019, 0.3384, 0.6019], ["N", 0.6674, 0.6681, 0.6028], ["N", 0.8317, 0.9976, 0.6012], ["N", 0.6679, 0.1687, 0.6002], ["N", 0.8344, 0.5013, 0.6004], ["N", 0.9998, 0.8325, 0.6006], ["N", 0.0014, 0.3349, 0.5998], ["Ga", 0.167, 0.6667, 0.5579], ["Ga", 0.3339, 0.0005, 0.5574], ["Ga", 0.1667, 0.1668, 0.5576], ["Ga", 0.3335, 0.5001, 0.5584], ["Ga", 0.5001, 0.833, 0.5583], ["Ga", 0.5005, 0.3347, 0.5586], ["Ga", 0.6667, 0.6668, 0.5592], ["Ga", 0.8326, 0.9988, 0.5581], ["Ga", 0.6665, 0.167, 0.5576], ["Ga", 0.8335, 0.5004, 0.558], ["Ga", 0.9997, 0.8327, 0.558], ["Ga", 0.0007, 0.3339, 0.5575], ["N", 0.0, 0.5, 0.5439], ["N", 0.1667, 0.8333, 0.5439], ["N", 0.0, 0.0, 0.5439], ["N", 0.1667, 0.3333, 0.5439], ["N", 0.3333, 0.6667, 0.5439], ["N", 0.3333, 0.1667, 0.5439], ["N", 0.5, 0.5, 0.5439], ["N", 0.6667, 0.8333, 0.5439], ["N", 0.5, 0.0, 0.5439], ["N", 0.6667, 0.3333, 0.5439], ["N", 0.8333, 0.6667, 0.5439], ["N", 0.8333, 0.1667, 0.5439], ["Ga", 0.0, 0.5, 0.501], ["Ga", 0.1667, 0.8333, 0.501], ["Ga", 0.0, 0.0, 0.501], ["Ga", 0.1667, 0.3333, 0.501], ["Ga", 0.3333, 0.6667, 0.501], ["Ga", 0.3333, 0.1667, 0.501], ["Ga", 0.5, 0.5, 0.501], ["Ga", 0.6667, 0.8333, 0.501], ["Ga", 0.5, 0.0, 0.501], ["Ga", 0.6667, 0.3333, 0.501], ["Ga", 0.8333, 0.6667, 0.501], ["Ga", 0.8333, 0.1667, 0.501], ["N", 0.1667, 0.6667, 0.487], ["N", 0.3333, 1.0, 0.487], ["N", 0.1667, 0.1667, 0.487], ["N", 0.3333, 0.5, 0.487], ["N", 0.5, 0.8333, 0.487], ["N", 0.5, 0.3333, 0.487], ["N", 0.6667, 0.6667, 0.487], ["N", 0.8333, 1.0, 0.487], ["N", 0.6667, 0.1667, 0.487], ["N", 0.8333, 0.5, 0.487], ["N", 0.0, 0.8333, 0.487], ["N", 1.0, 0.3333, 0.487], ["Ga", 0.1667, 0.6667, 0.4441], ["Ga", 0.3333, 1.0, 0.4441], ["Ga", 0.1667, 0.1667, 0.4441], ["Ga", 0.3333, 0.5, 0.4441], ["Ga", 0.5, 0.8333, 0.4441], ["Ga", 0.5, 0.3333, 0.4441], ["Ga", 0.6667, 0.6667, 0.4441], ["Ga", 0.8333, 1.0, 0.4441], ["Ga", 0.6667, 0.1667, 0.4441], ["Ga", 0.8333, 0.5, 0.4441], ["Ga", 0.0, 0.8333, 0.4441], ["Ga", 1.0, 0.3333, 0.4441], ["N", 0.0, 0.5, 0.4301], ["N", 0.1667, 0.8333, 0.4301], ["N", 0.0, 0.0, 0.4301], ["N", 0.1667, 0.3333, 0.4301], ["N", 0.3333, 0.6667, 0.4301], ["N", 0.3333, 0.1667, 0.4301], ["N", 0.5, 0.5, 0.4301], ["N", 0.6667, 0.8333, 0.4301], ["N", 0.5, 0.0, 0.4301], ["N", 0.6667, 0.3333, 0.4301], ["N", 0.8333, 0.6667, 0.4301], ["N", 0.8333, 0.1667, 0.4301], ["Ga", 0.0, 0.5, 0.3872], ["Ga", 0.1667, 0.8333, 0.3872], ["Ga", 0.0, 0.0, 0.3872], ["Ga", 0.1667, 0.3333, 0.3872], ["Ga", 0.3333, 0.6667, 0.3872], ["Ga", 0.3333, 0.1667, 0.3872], ["Ga", 0.5, 0.5, 0.3872], ["Ga", 0.6667, 0.8333, 0.3872], ["Ga", 0.5, 0.0, 0.3872], ["Ga", 0.6667, 0.3333, 0.3872], ["Ga", 0.8333, 0.6667, 0.3872], ["Ga", 0.8333, 0.1667, 0.3872], ["N", 0.1667, 0.6667, 0.3731], ["N", 0.3333, 1.0, 0.3731], ["N", 0.1667, 0.1667, 0.3731], ["N", 0.3333, 0.5, 0.3731], ["N", 0.5, 0.8333, 0.3731], ["N", 0.5, 0.3333, 0.3731], ["N", 0.6667, 0.6667, 0.3731], ["N", 0.8333, 1.0, 0.3731], ["N", 0.6667, 0.1667, 0.3731], ["N", 0.8333, 0.5, 0.3731], ["N", 0.0, 0.8333, 0.3731], ["N", 1.0, 0.3333, 0.3731], ["H", 0.3333, 1.0, 0.3508], ["H", 0.1667, 0.1667, 0.3508], ["H", 0.3333, 0.5, 0.3508], ["H", 0.5, 0.8333, 0.3508], ["H", 0.6667, 0.6667, 0.3508], ["H", 0.6667, 0.1667, 0.3508], ["H", 0.8333, 0.5, 0.3508], ["H", 0.0, 0.8333, 0.3508], ["H", 1.0, 0.3333, 0.3508], ["Ga", 0.998, 0.5024, 0.0014], ["Ga", 0.1673, 0.8374, 0.9996], ["Ga", 0.0028, 0.9993, 0.0005], ["Ga", 0.168, 0.3372, 0.9985], ["Ga", 0.333, 0.6654, 0.0003], ["Ga", 0.3339, 0.1707, 0.0032], ["Ga", 0.5012, 0.4986, 0.0008], ["Ga", 0.674, 0.8317, 0.0027], ["Ga", 0.5041, 0.996, 0.9986], ["Ga", 0.6632, 0.3302, 0.0013], ["Ga", 0.8324, 0.6581, 0.9992], ["Ga", 0.8378, 0.1689, 0.9962], ["N", 0.1686, 0.6707, 0.0135], ["N", 0.3385, 0.0011, 0.0135], ["N", 0.1634, 0.169, 0.0145], ["N", 0.3339, 0.5008, 0.0142], ["N", 0.5029, 0.8305, 0.0139], ["N", 0.5007, 0.3342, 0.016], ["N", 0.6697, 0.6632, 0.0146], ["N", 0.8378, 0.0046, 0.0137], ["N", 0.6684, 0.1629, 0.0123], ["N", 0.8298, 0.496, 0.0152], ["N", 0.9984, 0.8283, 0.0141], ["N", 0.9999, 0.334, 0.0134], ["Ga", 0.167, 0.6674, 0.0567], ["Ga", 0.3344, 0.9998, 0.0567], ["Ga", 0.1656, 0.1675, 0.057], ["Ga", 0.333, 0.4997, 0.0567], ["Ga", 0.5001, 0.833, 0.0569], ["Ga", 0.5006, 0.334, 0.0578], ["Ga", 0.6673, 0.6656, 0.0571], ["Ga", 0.8348, 0.0022, 0.0566], ["Ga", 0.6675, 0.1658, 0.056], ["Ga", 0.8329, 0.5, 0.0574], ["Ga", 0.9996, 0.8322, 0.0567], ["Ga", 0.9998, 0.3326, 0.0561], ["N", 0.0, 0.5, 0.0709], ["N", 0.1667, 0.8333, 0.0709], ["N", 0.0, 0.0, 0.0709], ["N", 0.1667, 0.3333, 0.0709], ["N", 0.3333, 0.6667, 0.0709], ["N", 0.3333, 0.1667, 0.0709], ["N", 0.5, 0.5, 0.0709], ["N", 0.6667, 0.8333, 0.0709], ["N", 0.5, 0.0, 0.0709], ["N", 0.6667, 0.3333, 0.0709], ["N", 0.8333, 0.6667, 0.0709], ["N", 0.8333, 0.1667, 0.0709], ["Ga", 0.0, 0.5, 0.1138], ["Ga", 0.1667, 0.8333, 0.1138], ["Ga", 0.0, 0.0, 0.1138], ["Ga", 0.1667, 0.3333, 0.1138], ["Ga", 0.3333, 0.6667, 0.1138], ["Ga", 0.3333, 0.1667, 0.1138], ["Ga", 0.5, 0.5, 0.1138], ["Ga", 0.6667, 0.8333, 0.1138], ["Ga", 0.5, 0.0, 0.1138], ["Ga", 0.6667, 0.3333, 0.1138], ["Ga", 0.8333, 0.6667, 0.1138], ["Ga", 0.8333, 0.1667, 0.1138], ["N", 0.1667, 0.6667, 0.1278], ["N", 0.3333, 1.0, 0.1278], ["N", 0.1667, 0.1667, 0.1278], ["N", 0.3333, 0.5, 0.1278], ["N", 0.5, 0.8333, 0.1278], ["N", 0.5, 0.3333, 0.1278], ["N", 0.6667, 0.6667, 0.1278], ["N", 0.8333, 1.0, 0.1278], ["N", 0.6667, 0.1667, 0.1278], ["N", 0.8333, 0.5, 0.1278], ["N", 0.0, 0.8333, 0.1278], ["N", 1.0, 0.3333, 0.1278], ["Ga", 0.1667, 0.6667, 0.1707], ["Ga", 0.3333, 1.0, 0.1707], ["Ga", 0.1667, 0.1667, 0.1707], ["Ga", 0.3333, 0.5, 0.1707], ["Ga", 0.5, 0.8333, 0.1707], ["Ga", 0.5, 0.3333, 0.1707], ["Ga", 0.6667, 0.6667, 0.1707], ["Ga", 0.8333, 1.0, 0.1707], ["Ga", 0.6667, 0.1667, 0.1707], ["Ga", 0.8333, 0.5, 0.1707], ["Ga", 0.0, 0.8333, 0.1707], ["Ga", 1.0, 0.3333, 0.1707], ["N", 0.0, 0.5, 0.1848], ["N", 0.1667, 0.8333, 0.1848], ["N", 0.0, 0.0, 0.1848], ["N", 0.1667, 0.3333, 0.1848], ["N", 0.3333, 0.6667, 0.1848], ["N", 0.3333, 0.1667, 0.1848], ["N", 0.5, 0.5, 0.1848], ["N", 0.6667, 0.8333, 0.1848], ["N", 0.5, 0.0, 0.1848], ["N", 0.6667, 0.3333, 0.1848], ["N", 0.8333, 0.6667, 0.1848], ["N", 0.8333, 0.1667, 0.1848], ["Ga", 0.0, 0.5, 0.2276], ["Ga", 0.1667, 0.8333, 0.2276], ["Ga", 0.0, 0.0, 0.2276], ["Ga", 0.1667, 0.3333, 0.2276], ["Ga", 0.3333, 0.6667, 0.2276], ["Ga", 0.3333, 0.1667, 0.2276], ["Ga", 0.5, 0.5, 0.2276], ["Ga", 0.6667, 0.8333, 0.2276], ["Ga", 0.5, 0.0, 0.2276], ["Ga", 0.6667, 0.3333, 0.2276], ["Ga", 0.8333, 0.6667, 0.2276], ["Ga", 0.8333, 0.1667, 0.2276], ["N", 0.1667, 0.6667, 0.2417], ["N", 0.3333, 1.0, 0.2417], ["N", 0.1667, 0.1667, 0.2417], ["N", 0.3333, 0.5, 0.2417], ["N", 0.5, 0.8333, 0.2417], ["N", 0.5, 0.3333, 0.2417], ["N", 0.6667, 0.6667, 0.2417], ["N", 0.8333, 1.0, 0.2417], ["N", 0.6667, 0.1667, 0.2417], ["N", 0.8333, 0.5, 0.2417], ["N", 0.0, 0.8333, 0.2417], ["N", 1.0, 0.3333, 0.2417], ["H", 0.3333, 1.0, 0.264], ["H", 0.1667, 0.1667, 0.264], ["H", 0.3333, 0.5, 0.264], ["H", 0.5, 0.8333, 0.264], ["H", 0.6667, 0.6667, 0.264], ["H", 0.6667, 0.1667, 0.264], ["H", 0.8333, 0.5, 0.264], ["H", 0.0, 0.8333, 0.264], ["H", 1.0, 0.3333, 0.264], ["O", 0.3336, 0.6754, 0.9585], ["Ga", 0.2081, 0.0419, 0.9412], ["Hf", 0.5083, 0.1939, 0.6829], ["O", 0.9961, 0.1836, 0.8075], ["Ga", 0.8013, 0.1735, 0.9103], ["O", 0.1972, 0.8718, 0.9584], ["O", 0.2022, 0.0205, 0.7486], ["O", 0.4552, 0.3184, 0.7006], ["O", 0.2983, 0.4887, 0.6983], ["O", 0.9986, 0.4861, 0.6544], ["O", 0.646, 0.0952, 0.8121], ["O", 0.065, 0.0961, 0.8563], ["O", 0.4865, 0.4894, 0.961], ["Ga", 0.2405, 0.806, 0.8613], ["Ga", 0.3052, 0.6937, 0.8117], ["Hf", 0.6866, 0.8235, 0.8785], ["Ga", 0.6646, 0.0078, 0.6786], ["O", 0.6466, 0.0161, 0.7536], ["Ga", 0.2894, 0.084, 0.8483], ["Hf", 0.863, 0.6761, 0.697], ["O", 0.3256, 0.6925, 0.853], ["Ga", 0.858, 0.8203, 0.9448], ["O", 0.2954, 0.1038, 0.8088], ["O", 0.8516, 0.8356, 0.9054], ["O", 0.1556, 0.3136, 0.655], ["O", 0.1584, 0.1678, 0.6983], ["O", 0.617, 0.3312, 0.8438], ["Ga", 0.961, 0.5049, 0.8354], ["O", 0.9676, 0.2078, 0.8924], ["O", 0.5086, 0.8632, 0.7013], ["Ga", 0.664, 0.4204, 0.8076], ["Ga", 0.0076, 0.9368, 0.8796], ["Ga", 0.3236, 0.3407, 0.6777], ["O", 0.6796, 0.3274, 0.6552], ["O", 0.4712, 0.5113, 0.6576], ["O", 0.648, 0.1591, 0.8873], ["O", 0.152, 0.3651, 0.8484], ["O", 0.1474, 0.9088, 0.8647], ["O", 0.0481, 0.855, 0.7035], ["Ga", 0.7917, 0.4589, 0.9377], ["Ga", 0.3436, 0.8455, 0.6746], ["Ga", 0.1655, 0.998, 0.6736], ["O", 0.4108, 0.0135, 0.8564], ["O", 0.3979, 0.1176, 0.9224], ["O", 0.3562, 0.3555, 0.9152], ["Ga", 0.9657, 0.4376, 0.7358], ["Hf", 0.1826, 0.259, 0.8878], ["Ga", 0.827, 0.1026, 0.7361], ["O", 0.0074, 0.8831, 0.795], ["O", 0.9747, 0.5068, 0.9618], ["O", 0.5044, 0.9522, 0.9572], ["O", 0.4525, 0.6679, 0.7372], ["Hf", 0.8224, 0.7386, 0.8147], ["O", 0.6289, 0.4141, 0.9109], ["O", 0.197, 0.8644, 0.653], ["O", 0.3506, 0.2539, 0.8657], ["Ga", 0.6814, 0.1792, 0.7751], ["Hf", 0.368, 0.5282, 0.9333], ["O", 0.8494, 0.6555, 0.6556], ["O", 0.7629, 0.0093, 0.8518], ["Ga", 0.9522, 0.0201, 0.789], ["O", 0.3381, 0.0035, 0.6975], ["O", 0.7008, 0.9748, 0.9089], ["O", 0.104, 0.5276, 0.8103], ["O", 0.6359, 0.3126, 0.7767], ["Ga", 0.4598, 0.0416, 0.8956], ["O", 0.5261, 0.7096, 0.9133], ["Ga", 0.471, 0.8398, 0.7496], ["Ga", 0.2907, 0.4974, 0.7389], ["Ga", 0.4947, 0.5791, 0.8293], ["Ga", 0.008, 0.3756, 0.9434], ["O", 0.9725, 0.0763, 0.7509], ["O", 0.322, 0.6737, 0.6561], ["O", 0.3191, 0.1971, 0.9644], ["O", 0.506, 0.0074, 0.6548], ["O", 0.6825, 0.1825, 0.6977], ["O", 0.8441, 0.1704, 0.6534], ["Ga", 0.1562, 0.5375, 0.6803], ["Ga", 0.1621, 0.1563, 0.7386], ["O", 0.3382, 0.8476, 0.903], ["Hf", 0.2133, 0.9349, 0.7874], ["O", 0.1285, 0.0728, 0.9089], ["O", 0.7085, 0.8336, 0.9627], ["O", 0.5837, 0.7662, 0.8393], ["O", 0.8694, 0.3113, 0.8425], ["Ga", 0.4787, 0.3095, 0.9389], ["O", 0.8628, 0.1915, 0.9554], ["O", 0.8287, 0.6465, 0.9575], ["O", 0.6903, 0.6849, 0.7045], ["O", 0.0675, 0.6067, 0.8672], ["O", 0.5439, 0.5503, 0.8656], ["O", 0.8894, 0.539, 0.721], ["O", 0.3061, 0.8583, 0.7554], ["O", 0.9986, 0.371, 0.7006], ["Ga", 0.5945, 0.8655, 0.9388], ["O", 0.6426, 0.3345, 0.9616], ["O", 0.204, 0.4647, 0.904], ["O", 0.6271, 0.5678, 0.8052], ["O", 0.6408, 0.838, 0.6576], ["O", 0.3315, 0.1694, 0.6545], ["O", 0.2059, 0.7091, 0.7018], ["O", 0.1707, 0.3863, 0.9588], ["Ga", 0.5388, 0.3878, 0.8753], ["O", 0.8762, 0.3723, 0.9159], ["Ga", 0.9989, 0.1511, 0.6744], ["Ga", 0.1826, 0.5266, 0.8684], ["Ga", 0.6742, 0.1954, 0.8474], ["Hf", 0.5219, 0.6782, 0.6893], ["O", 0.1333, 0.4882, 0.7563], ["Ga", 0.9432, 0.1768, 0.8498], ["Hf", 0.1462, 0.3816, 0.7967], ["O", 0.0171, 0.9693, 0.961], ["O", 0.844, 0.8049, 0.8539], ["O", 0.8369, 0.0479, 0.6993], ["O", 0.2387, 0.3269, 0.7592], ["O", 0.4707, 0.8156, 0.7918], ["O", 0.2219, 0.8051, 0.8171], ["Ga", 0.3191, 0.8241, 0.9423], ["Ga", 0.2063, 0.8664, 0.723], ["O", 0.0153, 0.0077, 0.6544], ["Ga", 0.6394, 0.9207, 0.8147], ["Ga", 0.8404, 0.3248, 0.6738], ["O", 0.859, 0.2664, 0.756], ["O", 0.3435, 0.5319, 0.8061], ["O", 0.8547, 0.5666, 0.8164], ["O", 0.7713, 0.8824, 0.796]]}, "structure_after_r2scan": {"lattice_angstrom": [[9.567, 5.524, 0.0], [-9.567, 5.524, 0.0], [0.0, 0.0, 45.636]], "sites_fractional": [["Ga", 0.0011, 0.502, 0.6141], ["Ga", 0.1692, 0.8365, 0.6135], ["Ga", 0.0009, 0.9993, 0.6137], ["Ga", 0.1651, 0.3318, 0.6143], ["Ga", 0.3325, 0.6673, 0.6151], ["Ga", 0.3336, 0.1678, 0.6134], ["Ga", 0.4987, 0.504, 0.6174], ["Ga", 0.6646, 0.834, 0.6171], ["Ga", 0.5014, 0.0025, 0.6136], ["Ga", 0.6698, 0.337, 0.6146], ["Ga", 0.8359, 0.6665, 0.6165], ["Ga", 0.8352, 0.1686, 0.6124], ["N", 0.1674, 0.6683, 0.6006], ["N", 0.3368, 0.0039, 0.5995], ["N", 0.1669, 0.1668, 0.5998], ["N", 0.3321, 0.5006, 0.6013], ["N", 0.4995, 0.8335, 0.601], ["N", 0.5019, 0.3386, 0.6019], ["N", 0.6675, 0.6684, 0.6029], ["N", 0.832, 0.9981, 0.6013], ["N", 0.6681, 0.1689, 0.6002], ["N", 0.8347, 0.5016, 0.6005], ["N", 0.0, 0.8328, 0.6007], ["N", 0.0016, 0.3351, 0.5998], ["Ga", 0.167, 0.6668, 0.5579], ["Ga", 0.334, 0.0006, 0.5574], ["Ga", 0.1667, 0.1668, 0.5575], ["Ga", 0.3334, 0.5002, 0.5584], ["Ga", 0.5001, 0.8331, 0.5583], ["Ga", 0.5006, 0.3348, 0.5586], ["Ga", 0.6668, 0.6669, 0.5592], ["Ga", 0.8326, 0.9988, 0.5582], ["Ga", 0.6665, 0.1671, 0.5576], ["Ga", 0.8336, 0.5006, 0.558], ["Ga", 0.9996, 0.8327, 0.5581], ["Ga", 0.0008, 0.334, 0.5575], ["N", 0.0, 0.5, 0.5439], ["N", 0.1667, 0.8333, 0.5439], ["N", 0.0, 0.0, 0.5439], ["N", 0.1667, 0.3333, 0.5439], ["N", 0.3333, 0.6667, 0.5439], ["N", 0.3333, 0.1667, 0.5439], ["N", 0.5, 0.5, 0.5439], ["N", 0.6667, 0.8333, 0.5439], ["N", 0.5, 0.0, 0.5439], ["N", 0.6667, 0.3333, 0.5439], ["N", 0.8333, 0.6667, 0.5439], ["N", 0.8333, 0.1667, 0.5439], ["Ga", 0.0, 0.5, 0.501], ["Ga", 0.1667, 0.8333, 0.501], ["Ga", 0.0, 0.0, 0.501], ["Ga", 0.1667, 0.3333, 0.501], ["Ga", 0.3333, 0.6667, 0.501], ["Ga", 0.3333, 0.1667, 0.501], ["Ga", 0.5, 0.5, 0.501], ["Ga", 0.6667, 0.8333, 0.501], ["Ga", 0.5, 0.0, 0.501], ["Ga", 0.6667, 0.3333, 0.501], ["Ga", 0.8333, 0.6667, 0.501], ["Ga", 0.8333, 0.1667, 0.501], ["N", 0.1667, 0.6667, 0.487], ["N", 0.3333, 1.0, 0.487], ["N", 0.1667, 0.1667, 0.487], ["N", 0.3333, 0.5, 0.487], ["N", 0.5, 0.8333, 0.487], ["N", 0.5, 0.3333, 0.487], ["N", 0.6667, 0.6667, 0.487], ["N", 0.8333, 1.0, 0.487], ["N", 0.6667, 0.1667, 0.487], ["N", 0.8333, 0.5, 0.487], ["N", 0.0, 0.8333, 0.487], ["N", 1.0, 0.3333, 0.487], ["Ga", 0.1667, 0.6667, 0.4441], ["Ga", 0.3333, 1.0, 0.4441], ["Ga", 0.1667, 0.1667, 0.4441], ["Ga", 0.3333, 0.5, 0.4441], ["Ga", 0.5, 0.8333, 0.4441], ["Ga", 0.5, 0.3333, 0.4441], ["Ga", 0.6667, 0.6667, 0.4441], ["Ga", 0.8333, 1.0, 0.4441], ["Ga", 0.6667, 0.1667, 0.4441], ["Ga", 0.8333, 0.5, 0.4441], ["Ga", 0.0, 0.8333, 0.4441], ["Ga", 1.0, 0.3333, 0.4441], ["N", 0.0, 0.5, 0.4301], ["N", 0.1667, 0.8333, 0.4301], ["N", 0.0, 0.0, 0.4301], ["N", 0.1667, 0.3333, 0.4301], ["N", 0.3333, 0.6667, 0.4301], ["N", 0.3333, 0.1667, 0.4301], ["N", 0.5, 0.5, 0.4301], ["N", 0.6667, 0.8333, 0.4301], ["N", 0.5, 0.0, 0.4301], ["N", 0.6667, 0.3333, 0.4301], ["N", 0.8333, 0.6667, 0.4301], ["N", 0.8333, 0.1667, 0.4301], ["Ga", 0.0, 0.5, 0.3872], ["Ga", 0.1667, 0.8333, 0.3872], ["Ga", 0.0, 0.0, 0.3872], ["Ga", 0.1667, 0.3333, 0.3872], ["Ga", 0.3333, 0.6667, 0.3872], ["Ga", 0.3333, 0.1667, 0.3872], ["Ga", 0.5, 0.5, 0.3872], ["Ga", 0.6667, 0.8333, 0.3872], ["Ga", 0.5, 0.0, 0.3872], ["Ga", 0.6667, 0.3333, 0.3872], ["Ga", 0.8333, 0.6667, 0.3872], ["Ga", 0.8333, 0.1667, 0.3872], ["N", 0.1667, 0.6667, 0.3731], ["N", 0.3333, 1.0, 0.3731], ["N", 0.1667, 0.1667, 0.3731], ["N", 0.3333, 0.5, 0.3731], ["N", 0.5, 0.8333, 0.3731], ["N", 0.5, 0.3333, 0.3731], ["N", 0.6667, 0.6667, 0.3731], ["N", 0.8333, 1.0, 0.3731], ["N", 0.6667, 0.1667, 0.3731], ["N", 0.8333, 0.5, 0.3731], ["N", 0.0, 0.8333, 0.3731], ["N", 1.0, 0.3333, 0.3731], ["H", 0.3333, 1.0, 0.3508], ["H", 0.1667, 0.1667, 0.3508], ["H", 0.3333, 0.5, 0.3508], ["H", 0.5, 0.8333, 0.3508], ["H", 0.6667, 0.6667, 0.3508], ["H", 0.6667, 0.1667, 0.3508], ["H", 0.8333, 0.5, 0.3508], ["H", 0.0, 0.8333, 0.3508], ["H", 1.0, 0.3333, 0.3508], ["Ga", 0.9976, 0.5023, 0.0012], ["Ga", 0.167, 0.8375, 0.9995], ["Ga", 0.0024, 0.9994, 0.0003], ["Ga", 0.1673, 0.3369, 0.9986], ["Ga", 0.332, 0.665, 0.0004], ["Ga", 0.3337, 0.1708, 0.003], ["Ga", 0.5007, 0.4986, 0.0007], ["Ga", 0.6736, 0.8317, 0.0026], ["Ga", 0.5036, 0.9956, 0.9986], ["Ga", 0.663, 0.3302, 0.0012], ["Ga", 0.8322, 0.6582, 0.999], ["Ga", 0.8379, 0.1691, 0.9962], ["N", 0.1679, 0.6708, 0.0135], ["N", 0.3384, 0.0013, 0.0134], ["N", 0.1633, 0.1688, 0.0145], ["N", 0.3335, 0.5007, 0.0142], ["N", 0.5027, 0.8303, 0.0139], ["N", 0.5005, 0.3343, 0.0159], ["N", 0.6696, 0.6633, 0.0145], ["N", 0.8376, 0.0045, 0.0136], ["N", 0.6682, 0.1628, 0.0123], ["N", 0.8297, 0.4962, 0.0151], ["N", 0.9984, 0.8286, 0.014], ["N", 0.9997, 0.3344, 0.0135], ["Ga", 0.1668, 0.6674, 0.0567], ["Ga", 0.3345, 0.9999, 0.0566], ["Ga", 0.1654, 0.1675, 0.057], ["Ga", 0.333, 0.4997, 0.0568], ["Ga", 0.5001, 0.833, 0.0568], ["Ga", 0.5005, 0.3341, 0.0577], ["Ga", 0.6673, 0.6656, 0.0571], ["Ga", 0.8348, 0.0022, 0.0565], ["Ga", 0.6675, 0.1658, 0.0559], ["Ga", 0.8328, 0.5001, 0.0573], ["Ga", 0.9994, 0.8322, 0.0567], ["Ga", 0.9997, 0.3327, 0.0562], ["N", 0.0, 0.5, 0.0709], ["N", 0.1667, 0.8333, 0.0709], ["N", 0.0, 0.0, 0.0709], ["N", 0.1667, 0.3333, 0.0709], ["N", 0.3333, 0.6667, 0.0709], ["N", 0.3333, 0.1667, 0.0709], ["N", 0.5, 0.5, 0.0709], ["N", 0.6667, 0.8333, 0.0709], ["N", 0.5, 0.0, 0.0709], ["N", 0.6667, 0.3333, 0.0709], ["N", 0.8333, 0.6667, 0.0709], ["N", 0.8333, 0.1667, 0.0709], ["Ga", 0.0, 0.5, 0.1138], ["Ga", 0.1667, 0.8333, 0.1138], ["Ga", 0.0, 0.0, 0.1138], ["Ga", 0.1667, 0.3333, 0.1138], ["Ga", 0.3333, 0.6667, 0.1138], ["Ga", 0.3333, 0.1667, 0.1138], ["Ga", 0.5, 0.5, 0.1138], ["Ga", 0.6667, 0.8333, 0.1138], ["Ga", 0.5, 0.0, 0.1138], ["Ga", 0.6667, 0.3333, 0.1138], ["Ga", 0.8333, 0.6667, 0.1138], ["Ga", 0.8333, 0.1667, 0.1138], ["N", 0.1667, 0.6667, 0.1278], ["N", 0.3333, 1.0, 0.1278], ["N", 0.1667, 0.1667, 0.1278], ["N", 0.3333, 0.5, 0.1278], ["N", 0.5, 0.8333, 0.1278], ["N", 0.5, 0.3333, 0.1278], ["N", 0.6667, 0.6667, 0.1278], ["N", 0.8333, 1.0, 0.1278], ["N", 0.6667, 0.1667, 0.1278], ["N", 0.8333, 0.5, 0.1278], ["N", 0.0, 0.8333, 0.1278], ["N", 1.0, 0.3333, 0.1278], ["Ga", 0.1667, 0.6667, 0.1707], ["Ga", 0.3333, 1.0, 0.1707], ["Ga", 0.1667, 0.1667, 0.1707], ["Ga", 0.3333, 0.5, 0.1707], ["Ga", 0.5, 0.8333, 0.1707], ["Ga", 0.5, 0.3333, 0.1707], ["Ga", 0.6667, 0.6667, 0.1707], ["Ga", 0.8333, 1.0, 0.1707], ["Ga", 0.6667, 0.1667, 0.1707], ["Ga", 0.8333, 0.5, 0.1707], ["Ga", 0.0, 0.8333, 0.1707], ["Ga", 1.0, 0.3333, 0.1707], ["N", 0.0, 0.5, 0.1848], ["N", 0.1667, 0.8333, 0.1848], ["N", 0.0, 0.0, 0.1848], ["N", 0.1667, 0.3333, 0.1848], ["N", 0.3333, 0.6667, 0.1848], ["N", 0.3333, 0.1667, 0.1848], ["N", 0.5, 0.5, 0.1848], ["N", 0.6667, 0.8333, 0.1848], ["N", 0.5, 0.0, 0.1848], ["N", 0.6667, 0.3333, 0.1848], ["N", 0.8333, 0.6667, 0.1848], ["N", 0.8333, 0.1667, 0.1848], ["Ga", 0.0, 0.5, 0.2276], ["Ga", 0.1667, 0.8333, 0.2276], ["Ga", 0.0, 0.0, 0.2276], ["Ga", 0.1667, 0.3333, 0.2276], ["Ga", 0.3333, 0.6667, 0.2276], ["Ga", 0.3333, 0.1667, 0.2276], ["Ga", 0.5, 0.5, 0.2276], ["Ga", 0.6667, 0.8333, 0.2276], ["Ga", 0.5, 0.0, 0.2276], ["Ga", 0.6667, 0.3333, 0.2276], ["Ga", 0.8333, 0.6667, 0.2276], ["Ga", 0.8333, 0.1667, 0.2276], ["N", 0.1667, 0.6667, 0.2417], ["N", 0.3333, 1.0, 0.2417], ["N", 0.1667, 0.1667, 0.2417], ["N", 0.3333, 0.5, 0.2417], ["N", 0.5, 0.8333, 0.2417], ["N", 0.5, 0.3333, 0.2417], ["N", 0.6667, 0.6667, 0.2417], ["N", 0.8333, 1.0, 0.2417], ["N", 0.6667, 0.1667, 0.2417], ["N", 0.8333, 0.5, 0.2417], ["N", 0.0, 0.8333, 0.2417], ["N", 1.0, 0.3333, 0.2417], ["H", 0.3333, 1.0, 0.264], ["H", 0.1667, 0.1667, 0.264], ["H", 0.3333, 0.5, 0.264], ["H", 0.5, 0.8333, 0.264], ["H", 0.6667, 0.6667, 0.264], ["H", 0.6667, 0.1667, 0.264], ["H", 0.8333, 0.5, 0.264], ["H", 0.0, 0.8333, 0.264], ["H", 1.0, 0.3333, 0.264], ["O", 0.3287, 0.6731, 0.9587], ["Ga", 0.2087, 0.0425, 0.9409], ["Hf", 0.5082, 0.1947, 0.6831], ["O", 0.9946, 0.1834, 0.8073], ["Ga", 0.7991, 0.1714, 0.9099], ["O", 0.1975, 0.8725, 0.9584], ["O", 0.2012, 0.0211, 0.7486], ["O", 0.4546, 0.3189, 0.7005], ["O", 0.2972, 0.4891, 0.6983], ["O", 0.9991, 0.486, 0.6544], ["O", 0.6422, 0.0938, 0.8121], ["O", 0.0642, 0.0952, 0.8561], ["O", 0.484, 0.4887, 0.9609], ["Ga", 0.2378, 0.8061, 0.861], ["Ga", 0.3031, 0.6926, 0.8118], ["Hf", 0.6832, 0.8188, 0.8786], ["Ga", 0.6651, 0.0089, 0.6786], ["O", 0.6456, 0.0168, 0.7536], ["Ga", 0.2858, 0.0849, 0.8484], ["Hf", 0.8624, 0.6787, 0.6972], ["O", 0.3206, 0.6906, 0.8532], ["Ga", 0.8574, 0.8209, 0.9447], ["O", 0.2938, 0.105, 0.8089], ["O", 0.8499, 0.8342, 0.9052], ["O", 0.1551, 0.3128, 0.6549], ["O", 0.1579, 0.1689, 0.6985], ["O", 0.6158, 0.3325, 0.844], ["Ga", 0.9581, 0.5023, 0.8352], ["O", 0.9651, 0.2055, 0.8922], ["O", 0.509, 0.865, 0.7012], ["Ga", 0.6614, 0.421, 0.8077], ["Ga", 0.005, 0.9352, 0.8794], ["Ga", 0.3226, 0.3416, 0.6778], ["O", 0.6795, 0.327, 0.6551], ["O", 0.4703, 0.5119, 0.6576], ["O", 0.6457, 0.1569, 0.8871], ["O", 0.1489, 0.364, 0.8488], ["O", 0.1442, 0.9077, 0.8643], ["O", 0.0484, 0.8568, 0.7033], ["Ga", 0.7912, 0.4584, 0.9375], ["Ga", 0.3443, 0.8469, 0.6748], ["Ga", 0.1661, 0.9986, 0.6735], ["O", 0.4076, 0.0145, 0.8564], ["O", 0.3975, 0.1197, 0.922], ["O", 0.3546, 0.3562, 0.9149], ["Ga", 0.9653, 0.4398, 0.7361], ["Hf", 0.1801, 0.2578, 0.8879], ["Ga", 0.8262, 0.1043, 0.7362], ["O", 0.0071, 0.8826, 0.7948], ["O", 0.9734, 0.5051, 0.9616], ["O", 0.503, 0.9503, 0.9573], ["O", 0.4505, 0.669, 0.7368], ["Hf", 0.8225, 0.7376, 0.8143], ["O", 0.6289, 0.4158, 0.9109], ["O", 0.1983, 0.866, 0.6529], ["O", 0.3495, 0.2571, 0.8651], ["Ga", 0.6803, 0.1793, 0.7754], ["Hf", 0.3642, 0.527, 0.9334], ["O", 0.8507, 0.6581, 0.6559], ["O", 0.762, 0.0077, 0.8516], ["Ga", 0.9501, 0.019, 0.7891], ["O", 0.3385, 0.0047, 0.6975], ["O", 0.699, 0.9728, 0.9086], ["O", 0.1018, 0.5264, 0.8101], ["O", 0.633, 0.3114, 0.7771], ["Ga", 0.4578, 0.0411, 0.8954], ["O", 0.5216, 0.7086, 0.9136], ["Ga", 0.4706, 0.8403, 0.7499], ["Ga", 0.2894, 0.4977, 0.739], ["Ga", 0.4946, 0.5808, 0.8298], ["Ga", 0.0066, 0.3739, 0.9431], ["O", 0.9704, 0.0757, 0.7509], ["O", 0.3221, 0.6751, 0.6562], ["O", 0.3187, 0.197, 0.9643], ["O", 0.5061, 0.0086, 0.6547], ["O", 0.6827, 0.183, 0.6977], ["O", 0.844, 0.1708, 0.6534], ["Ga", 0.1553, 0.5401, 0.6806], ["Ga", 0.1601, 0.1562, 0.7387], ["O", 0.3355, 0.8479, 0.903], ["Hf", 0.214, 0.9363, 0.7875], ["O", 0.1276, 0.0714, 0.9086], ["O", 0.708, 0.8337, 0.9626], ["O", 0.578, 0.7671, 0.8398], ["O", 0.8663, 0.3091, 0.8423], ["Ga", 0.4783, 0.3111, 0.9388], ["O", 0.8621, 0.1906, 0.9555], ["O", 0.8289, 0.6473, 0.9573], ["O", 0.689, 0.6859, 0.7044], ["O", 0.0633, 0.6056, 0.867], ["O", 0.549, 0.5563, 0.8662], ["O", 0.8911, 0.5439, 0.7217], ["O", 0.3075, 0.8611, 0.7553], ["O", 0.9976, 0.373, 0.7009], ["Ga", 0.5939, 0.8653, 0.9387], ["O", 0.6423, 0.3356, 0.9616], ["O", 0.1986, 0.4631, 0.9045], ["O", 0.6253, 0.5686, 0.8054], ["O", 0.6406, 0.8392, 0.6575], ["O", 0.3318, 0.1698, 0.6543], ["O", 0.2057, 0.7109, 0.7018], ["O", 0.1687, 0.3844, 0.959], ["Ga", 0.5377, 0.3898, 0.8755], ["O", 0.8729, 0.3694, 0.9158], ["Ga", 0.9991, 0.1507, 0.6745], ["Ga", 0.1778, 0.525, 0.8687], ["Ga", 0.671, 0.1951, 0.8473], ["Hf", 0.52, 0.6789, 0.6893], ["O", 0.1328, 0.4891, 0.7564], ["Ga", 0.9412, 0.1752, 0.8496], ["Hf", 0.1459, 0.3814, 0.7969], ["O", 0.0165, 0.9701, 0.9608], ["O", 0.8422, 0.8037, 0.8534], ["O", 0.8372, 0.0492, 0.6994], ["O", 0.2367, 0.3269, 0.7592], ["O", 0.4694, 0.8135, 0.7918], ["O", 0.2223, 0.8059, 0.817], ["Ga", 0.3181, 0.8234, 0.9423], ["Ga", 0.2065, 0.8684, 0.7232], ["O", 0.0161, 0.0086, 0.6544], ["Ga", 0.6387, 0.9208, 0.815], ["Ga", 0.8407, 0.3252, 0.6737], ["O", 0.8571, 0.2679, 0.7559], ["O", 0.3423, 0.5303, 0.8067], ["O", 0.8537, 0.5653, 0.8159], ["O", 0.7696, 0.8814, 0.7962]]}, "definitions": "The barrier for holes is the channel's valence edge less the insulator's, and that for electrons is the insulator's conduction edge less the channel's. By our own rule, the glass's valence edge passes over one filled level for every 20 anions, which in oxides usually puts it 0.2 to 0.7 eV under the highest, and with nitrogen can put it further. Its conduction edge passes over up to as many empty levels that are spread over fewer than ten atoms.", "run_times": ["r²SCAN and HSE06 on the channel's crystal (4 atoms): 11 s on 16 vCPUs (Intel Xeon).", "melt, quench and vibrations of the glass with PET-MAD, 6 runs (117 atoms): 2,492 to 3,789 s each on 4 vCPUs (AMD EPYC).", "r²SCAN relaxation of the glass in the DFT code, 6 runs (117 atoms): 137 to 521 s each on 16 vCPUs (AMD EPYC, Intel Xeon).", "levels of the glass in the DFT code, once with HSE06 and twice with dielectric-dependent PBE0, 6 runs (117 atoms): 489 to 868 s each on 16 vCPUs (AMD EPYC).", "melt and quench of the insulator on the channel with PET-MAD, 10 runs (294 atoms): 1,114 to 2,622 s each on 16 vCPUs (AMD EPYC).", "r²SCAN relaxation of the stack in the DFT code, 10 runs (384 atoms): 369 to 1,720 s each on 16 vCPUs (AMD EPYC, Intel Xeon)."]}